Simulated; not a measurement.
{"formula": "Pt2AuIn2", "space_group": "Immm", "property": "plasma frequency and Fermi velocity", "method": {"name": "r²SCAN", "program": "The DFT code and BoltzTraP2 26.3.1", "known_error": "In our tests on 28 metals, its plasma frequencies missed the measured ones by 13% in the median and were mostly too high, most of all in the magnets Fe and FeSn, at 1.7 and 2.6 times the measured."}, "notes": ["BoltzTraP2 interpolated the bands from 911 irreducible k-points. The sums over the Fermi surface are at 300 K, without spin–orbit coupling. The plasma frequency is Drude's, unscreened. All electrons are taken to have one mean free path λ, which isn't calculated. Correlations that make electrons heavier are left out."], "structure": {"cell": {"a": 3.942, "b": 6.533, "c": 7.289}, "sites": [["Pt", "4g", 0, 0.292, 0], ["Au", "2b", 0, 0.5, 0.5], ["In", "4i", 0, 0, 0.2889]], "relaxed_in": "r²SCAN", "starting_structure": "a calculated one from the Alexandria database"}, "values": {"plasma_frequency_eV": 6.29, "rms_fermi_velocity_1e5_m_per_s": 9.22, "resistivity_times_mean_free_path_1e-16_ohm_m2": 12.2, "lowest_plasma_frequency_eV": 6.19, "highest_plasma_frequency_eV": 6.35, "resistivity_times_mean_free_path_along_best_axis_1e-16_ohm_m2": 11.0, "resistivity_times_mean_free_path_along_worst_axis_1e-16_ohm_m2": 13.2}, "ground_state": {"method": "r²SCAN", "program": "dft", "energy_above_hull_meV_per_atom": 104, "magnetic_order": "none"}, "notes_on_the_results": {"notes": ["The plasma frequency is 6.35 eV along c, 6.33 along a and 6.19 along b, with a root mean square of 6.29. On their own k-mesh, these sums have 0.33 states per eV and atom at the Fermi level.", "The resistivity times λ is 11.0 × 10⁻¹⁶ Ω m² along b, 12.5 along a and 13.2 along c, with a harmonic mean of 12.2."]}, "run_times": {"this_property": ["r²SCAN single point with band energies, 4 runs (5 atoms, 500 k-points): from 13 s (bands at 356 k-points) to 30 s (bands at 320 k-points) on 4 vCPUs (Intel Xeon), summing to 94 s.", "r²SCAN single point with band energies (5 atoms, 500 k-points, bands at 911 k-points): 14 s on 16 vCPUs (Intel Xeon).", "BoltzTraP2, band interpolation and Boltzmann transport, 3 runs (5 atoms, 3 bands): from 7 s (136 irreducible k-points) to 12 s (911 irreducible k-points) on 4 vCPUs (AMD EPYC), summing to 28 s.", "Together these used 12 vCPU-minutes."]}}